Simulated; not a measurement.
{"formula": "CaCuAs", "space_group": "P6_3/mmc", "property": "band gap", "method": {"name": "HSE06, without phonons or spin–orbit coupling, but for the values that name the coupling", "program": "dft", "known_error": "In our tests on 80 compounds of Cu or Ag, HSE06 missed the measured gap by 0.35 eV on average, and was usually too narrow."}, "notes": ["HSE06's band edges were sought on its k-mesh, at points where the ground state's bands lie at or near their edges, and where its own levels pointed to a narrower gap. So a place that symmetry doesn't fix is usually taken from those bands, and is only rough.", "Coordinates of k are in the reciprocal axes of the conventional cell."], "values": {"band_gap_eV": 0.52, "gap_type": "indirect", "valence_top_at": "Γ", "conduction_bottom_at": "near k = (0.5, 0, 0.33)", "least_direct_gap_eV": 1.21, "least_direct_gap_at": "Γ", "band_gap_with_spin_orbit_eV": 0.47}, "structure": {"cell": {"a": 4.158, "c": 7.945}, "sites": [["Ca", "2a", 0, 0, 0], ["Cu", "2c", "1/3", "2/3", 0.25], ["As", "2d", "1/3", "2/3", 0.75]], "relaxed_in": "r²SCAN", "starting_structure": "a calculated one from the Materials Project"}, "ground_state": {"method": "r²SCAN", "program": "dft", "energy_above_hull_meV_per_atom": 0, "band_gap_eV": 0.12, "magnetic_order": "none"}, "notes_on_the_results": {"notes": ["The gap with spin–orbit coupling is HSE06's, less the 0.05 eV that the coupling takes from the gap in r²SCAN on this structure."]}, "run_times": {"this_property": ["HSE06 single point with band energies (6 atoms, 196 k-points, bands at 2 k-points): 47 s on 16 vCPUs (AMD EPYC).", "r²SCAN+SOC single point with band energies (6 atoms, 196 k-points, with a search for the band edges): 29 s on 16 vCPUs (AMD EPYC).", "Together these used 20 vCPU-minutes.", "Of these, the runs added for a study of the band edges with spin–orbit coupling used 7.7 vCPU-minutes."]}}